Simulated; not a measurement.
{"formula": "VRuP", "space_group": "P-62m", "property": "magnetic ground state among collinear orders", "method": {"name": "r²SCAN", "program": "dft", "known_error": "On metals of V to Ni other than oxides and halides in our tests, it told rightly whether a magnet has a net moment or is an antiferromagnet in 82 of 96, made strong magnets' net moments 14% too large on average, and gave moments to 13 of 22 that have no magnetic order. Its competing phases and elements may have used any of our builds. Put on one zero, their energies agreed within 0.13 meV per atom in nine of ten, but about one magnetic run in fifty ended in another state."}, "notes": ["The moments are spins alone, and a site's is that within a sphere whose radius is about 0.4 of its atom's shortest bond.", "Plain r²SCAN's moments in the antiferromagnetic metals that we tested were about right where the measured ones are large, but 1 to 2 μB too high where those are about 2 μB or less. Plain r²SCAN also gives moments, small or large, to many metals that have no magnetic order.", "r²SCAN's large moments on V made several metals' volumes over 5% too large in our tests."], "caution": "Some of these results are doubtful; see the notes after them.", "structure": {"cell": {"a": 6.118, "c": 3.672}, "sites": [["V", "3f", 0.4102, 0, 0], ["Ru", "3g", 0.7455, 0, 0.5], ["P", "1a", 0, 0, 0], ["P", "2d", "1/3", "2/3", 0.5]], "relaxed_in": "r²SCAN", "starting_structure": "a calculated one from the Open Quantum Materials Database"}, "values": {"magnetic_order": "antiferromagnetic", "kind_of_order_is_decided_in_this_method": true, "net_moment_μB_per_formula_unit": 0.0, "site_moments_μB": {"V": [1.67, -1.67, 1.51, -1.51]}, "list_of_orders": [{"order": "the ground state's order (spins opposed in 2/3 of the V–V pairs at 3.21 Å, none at 3.65 Å, none at 4.34 Å and 2/3 at 6.13 Å)", "energy_meV_per_magnetic_atom": -26}, {"order": "parallel spins", "energy_meV_per_magnetic_atom": 0}, {"order": "spins opposed in 2/3 of the V–V pairs at 3.21 Å, all at 3.65 Å, 2/3 at 4.34 Å and none at 6.13 Å", "energy_meV_per_magnetic_atom": 0.7}, {"order": "spins opposed in 2/3 of the V–V pairs at 3.21 Å, all at 3.65 Å, 2/3 at 4.34 Å and 2/3 at 6.13 Å", "energy_meV_per_magnetic_atom": 12.3}]}, "ground_state": {"method": "r²SCAN", "program": "dft", "energy_above_hull_meV_per_atom": 27}, "notes_on_the_results": {"notes": ["By their coarse meshes of k-points, the list's energies can be several meV off.", "The crystal lies 27 meV per atom above another structure of this formula, one built by analogy with a form of TaRuP, in space group Pnma.", "Spins are opposed in 2/3 of the V–V pairs at 3.20 Å and in none at 3.67 Å. The spins form (100) layers 0.9 to 2.2 Å apart, three up and three down.", "This is the lowest state found from ten collinear starts. The list's distances and energies, per V, are from rougher runs with fewer k-points, on the structure relaxed from parallel spins. With the two compared states relaxed and with the full k-points, this state lies 32 meV per V below parallel spins. The list leaves out further states, from +13.2 up.", "By our own fit to the orders' energies, the V–V pairs at 3.21 Å favour opposed spins, yet this order has 1/3 of them parallel. So a non-collinear order, which this search leaves out, may be lower.", "In its magnetic order, a distortion strains the crystal by up to 0.4% and shifts atoms by up to 0.02 Å, which is averaged out in the structure that is given."]}}